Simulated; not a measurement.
{"formula": "K3SmAs2S8", "space_group": "C2/c", "property": "relaxed structure and ground state", "method": {"name": "MS2", "program": "VASP 6.6.1", "in_general": "The crystal is relaxed with density functional theory in VASP, a plane-wave PAW code, using MS2, a meta-GGA functional, with spin. DFT starts from a learned potential's guess (PET-MAD or PET-OMat) where that lies near the starting structure, and from the starting structure too where the guess goes far. A few collinear magnetic orders are tried wherever a moment survives, and the relaxation keeps the starting symmetry unless such an order lowers it. All this is at 0 K, for perfectly ordered crystals, without zero-point energy, spin–orbit coupling, a Hubbard U or long-range dispersion forces. VASP gives the energies, forces and stresses, and our own optimiser moves the atoms and the cell, with the stress corrected for the finite cutoff. In our tests, runs on one structure settled in states up to 0.17 eV per atom apart, and volumes were up to 8% too small.", "caveats": ["Sm's empty 4f level may really lie below the conduction band, and narrow the gap.", "Holding 4f in the core can leave false steps in formation energy against La and Lu, which keep it in the valence. We haven't measured them in MS2. A frozen 4f shell overstates the lanthanides' contraction. In our r²SCAN tests against measured cells, insulators' volumes were typically 2% too large with Pr or Nd and 1 to 2% too small with Dy to Tm, against 0.5% too large with Y, La or Lu.", "Our PAW files hold the 4f electrons of Sm in the core, as those of a trivalent ion, so its 4f moments and levels are left out unless a method treats that shell by name."]}, "notes": ["Sm is calculated as trivalent, with its 4f electrons held in the core, so their moment and levels are left out.", "Holding 4f in the core can leave false steps in formation energy against La and Lu, which keep it in the valence. We haven't measured them in MS2. A frozen 4f shell overstates the lanthanides' contraction. In our r²SCAN tests against measured cells, insulators' volumes were typically 2% too large with Pr or Nd and 1 to 2% too small with Dy to Tm, against 0.5% too large with Y, La or Lu. Sm's empty 4f level may really lie below the conduction band, and narrow the gap."], "structure": {"cell": {"a": 10.452, "b": 19.103, "c": 8.935, "beta": 117.31}, "sites": [["K", "4a", 0, 0, 0], ["K", "4e", 0, 0.2417, 0.25], ["K", "4e", 0, 0.4967, 0.25], ["Sm", "4e", 0, 0.7431, 0.25], ["As", "8f", 0.2186, 0.375, 0.1024], ["S", "8f", 0.011, 0.3556, 0.5209], ["S", "8f", 0.1835, 0.1778, 0.6566], ["S", "8f", 0.2015, 0.1731, 0.0581], ["S", "8f", 0.2462, 0.0152, 0.8725]], "relaxed_in": "MS2", "starting_structure": "a measured one from the Crystallography Open Database", "before_relaxation": {"space_group": "C2/c", "cell": {"a": 10.374, "b": 18.823, "c": 8.848, "beta": 117.01}, "sites": [["K", "4a", 0, 0, 0], ["K", "4e", 0, 0.2362, 0.25], ["K", "4e", 0, 0.495, 0.25], ["Sm", "4e", 0, 0.743, 0.25], ["As", "8f", 0.218, 0.3769, 0.104], ["S", "8f", 0.0129, 0.3562, 0.5177], ["S", "8f", 0.1835, 0.1768, 0.6524], ["S", "8f", 0.2008, 0.1718, 0.0593], ["S", "8f", 0.2461, 0.0115, 0.8716]]}}, "values": {"volume_Å3_per_atom": 28.31, "density_g_per_cm3": 2.82, "formation_energy_eV_per_atom": -1.043, "band_gap_eV": 2.35, "least_direct_gap_eV": 2.48, "magnetic_order_without_4f_moments": "none"}, "measured": ["Measured at 220 K: a = 10.374 Å, b = 18.823 Å, c = 8.848 Å and β = 117.01° (Wu et al., Inorganic Chemistry, 2006; COD 4332844). The relaxed volume is 3.0% larger. In the measured cell, the relaxed fractional coordinates put every atom within 0.11 Å of its measured place."], "notes_on_the_results": {"notes": ["Relaxed K₃SmAs₂S₈: space group C2/c, 28 atoms in the primitive cell, 28.31 Å³ per atom, 2.82 g/cm³", "Neighbours: K1 has 8 S (4 at 3.15 to 3.27 and 4 at 3.82 to 3.84 Å). K2 and K3 have 8 S at 3.21 to 3.59 Å. Sm has 8 S at 2.82 to 3.09 Å. As has 4 S (1 at 2.12, 2 at 2.16 and 1 at 2.17 Å) [AsS₄ tetrahedron, angles 105 to 113°]. S1 and S2 have 1 As at 2.16 Å, 1 Sm at 2.82 to 2.85 Å and 3 K at 3.22 to 3.84 Å. S3 has 1 As at 2.17 Å, 2 Sm at 3.04 and 3.09 Å and 2 K at 3.52 and 3.82 Å. S4 has 1 As at 2.12 Å and 4 K at 3.15 to 3.31 Å. The shortest K–As distance is 3.81 Å.", "DFT ends in this structure both from the starting structure and from a learned potential's guess.", "Formation energy: −1.043 eV per atom, from bcc K (space group Im-3m), rhombohedral Sm (space group R-3m), grey As (space group R-3m) and orthorhombic S₈ (space group Fddd).", "Magnetism: no moments survive from a start with parallel spins. Sm's 4f moment is left out, since its 4f electrons are held in the core.", "Band gap (MS2): 2.35 eV, indirect, from the zone-boundary point k = (0, 1, 0) to Γ. The least direct gap is 2.48 eV, at the zone-boundary point k = (0, 1, 0). Here k is in the reciprocal axes of the conventional cell."]}, "run_times": {"this_calculation": ["The learned potential PET-OMat, first guess at the structure, which DFT may not use (28 atoms): 13 s on 4 vCPUs (AMD EPYC).", "VASP, MS2 single point, 2 runs (28 atoms): 4.4 min (6 k-points, spin-polarised, light settings) and 7.3 min (36 k-points) on 16 vCPUs (Intel Xeon).", "VASP, MS2 single point (28 atoms, 6 k-points, spin-polarised, light settings): 13 min on 4 vCPUs (AMD EPYC).", "The learned potential PET-OMat, finite-difference Hessian to precondition DFT's relaxation, 2 runs (28 atoms): 15 to 18 s each on 4 vCPUs (AMD EPYC).", "VASP, MS2 relaxation, 2 runs (28 atoms, 3 steps): 5.5 min (4 k-points) and 11 min (6 k-points) on 16 vCPUs.", "VASP, MS2 single point with band energies (28 atoms, 16 k-points, bands at 55 k-points): 22 min on 16 vCPUs (Intel Xeon).", "Together these used 14 vCPU-hours."]}}